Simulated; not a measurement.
{"formula": "MgRh3Al2", "space_group": "P4/mmm", "property": "relaxed structure and formation energy", "method": {"name": "r²SCAN", "program": "dft", "known_error": "On alloys and other crystals with few anions or none in our tests, it missed measured formation enthalpies by 0.05 eV per atom and volumes by 1.5% on average. Its competing phases and elements may have used one too. Put on one zero, their energies agreed within 0.13 meV per atom in nine of ten, but about one magnetic run in fifty ended in another state."}, "notes": ["A learned potential took the relaxation's first steps, and DFT finished it. No distortion of lower symmetry was looked for, except any that an order of spins or orbitals brings, so the crystal may be unstable against one.", "The hull is built from a list of measured and predicted phases of these elements, in the same method. Most of those were relaxed by a learned potential and then loosely by DFT, which in a few left the potential's cell as it was.", "In our tests the cohesive energies of 22 transition metals missed by 0.4 eV per atom on average, and a compound carries its elements' errors in proportion.", "The states at the Fermi level are averaged over about 0.1 eV.", "A label such as Rh1 counts that element's sites, in the structure's order.", "The formation energy is relative to hcp Mg, fcc Rh and fcc Al."], "structure": {"cell": {"a": 2.998, "c": 9.117}, "sites": [["Mg", "1a", 0, 0, 0], ["Rh", "1d", 0.5, 0.5, 0.5], ["Rh", "2h", 0.5, 0.5, 0.1805], ["Al", "2g", 0, 0, 0.3334]], "relaxed_in": "r²SCAN", "before_relaxation": {"source": "a calculated one from the Open Quantum Materials Database", "space_group": "P4/mmm", "cell": {"a": 3.026, "c": 9.206}, "sites": [["Mg", "1a", 0, 0, 0], ["Rh", "1d", 0.5, 0.5, 0.5], ["Rh", "2h", 0.5, 0.5, 0.181], ["Al", "2g", 0, 0, 0.3336]]}}, "values": {"formation_energy_eV_per_atom": -1.005, "energy_above_hull_meV_per_atom": 6, "cohesive_energy_eV_per_atom": 5.21, "band_gap_eV": 0.0, "states_at_fermi_level_per_eV_per_atom": 0.2, "unenhanced_sommerfeld_coefficient_mJ_per_K2_per_mol_of_atoms": 0.48, "density_g_per_cm3": 7.84, "volume_Å3_per_atom": 13.66, "magnetic_order": "none", "dimensions_of_bonding": 3, "is_polar": false, "nearest_neighbours_Å": {"Rh–Al": 2.54, "Mg–Rh": 2.68}, "neighbours": {"Mg": "8 Rh at 2.68 Å, 4 Mg at 3.00 Å and 2 Al at 3.04 Å", "Rh1": "8 Al at 2.61 Å and 6 Rh (2 at 2.91 and 4 at 3.00 Å)", "Rh2": "4 Al at 2.54 Å, 4 Mg at 2.68 Å and 5 Rh (1 at 2.91 and 4 at 3.00 Å)", "Al": "8 Rh (4 at 2.54 and 4 at 2.61 Å), 5 Al (4 at 3.00 and 1 at 3.04 Å) and 1 Mg at 3.04 Å"}, "lowest_mixture_of_other_formulas": [{"formula": "MgRh4Al3", "space_group": "P4/mmm", "share_of_atoms": 0.667, "formation_energy_eV_per_atom": -1.063, "structure_is_from": "Alexandria"}, {"formula": "MgRh2Al", "space_group": "Fm-3m", "share_of_atoms": 0.333, "formation_energy_eV_per_atom": -0.892, "structure_is_from": "the Materials Project"}], "energy_above_that_mixture_meV_per_atom": 1}, "notes_on_the_results": {"notes": ["The crystal lies 6 meV per atom above another structure of this formula, one built by analogy with a form of Y₃MgAl₂, in space group P-3m1. That structure has a formation energy of −1.011 eV per atom and 13.6 Å³ per atom, and is listed with 12 atoms in its primitive cell. On its own mesh of k-points, that structure's gap is zero in r²SCAN.", "The relaxed crystal is itself among the listed phases, one from OQMD.", "No lower state came from starting with parallel spins."]}, "run_times": {"relaxation_and_ground_state": ["The learned potential PET-MAD, first guess at the structure, which DFT may not use (6 atoms): 8 s on 4 vCPUs (Intel Xeon).", "r²SCAN single point, 5 runs (6 atoms): from 7 s (128 k-points, spin-polarised) to 11 s (1,152 k-points) on 4 vCPUs (AMD EPYC), summing to 43 s.", "r²SCAN relaxation (6 atoms, 432 k-points, 5 steps): 10 s on 4 vCPUs (AMD EPYC).", "r²SCAN single point with band energies (6 atoms, 486 k-points, bands at 247 k-points): 14 s on 4 vCPUs (AMD EPYC).", "Together these used 5.0 vCPU-minutes."]}}